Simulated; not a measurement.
{"formula": "Mg5ZnO6", "space_group": "C2/m", "property": "core-level binding energy in X-ray photoemission", "of": {"line": "Zn 2p3/2"}, "method": {"name": "HSE06 without the valence electrons' spin–orbit coupling, with a core electron taken out of one atom in a supercell of 60 atoms, and the valence electrons relaxed (ΔSCF)", "program": "dft", "known_error": "In our tests without moments, this calculation in HSE06 put 15 measured lines of elements past Ti too low by 0.4 to 2.8 eV, so only differences between one element's crystals should be set against measurements."}, "notes": ["The hole leaves the supercell charged. The DFT code adds 0.77 eV for its periodic images, with the electrons' permittivity of 3.2 that it gives in r²SCAN.", "Counted from the valence band's top, an energy tells as much of that top as of the atom's charge, and a spectrum that is counted from the Fermi level would lie higher.", "The energies are the calculation's own, with no measured line to set their scale. In the supercell, the DFT code's search for a lower state of the electrons was off. Satellites, vibrations and surfaces are left out.", "The remaining notes are on the crystal's structure and ground state.", "The gap in r²SCAN is typically 20 to 30% too narrow, by our tests."], "values": {"binding_energy_from_the_valence_band_top_eV": 1016.5, "counted_from": "the valence band's top"}, "structure": {"cell": {"a": 5.164, "b": 8.94, "c": 5.163, "beta": 109.51}, "sites": [["Mg", "2a", 0, 0, 0], ["Mg", "4g", 0, 0.3346, 0], ["Mg", "4h", 0, 0.1669, 0.5], ["Zn", "2d", 0, 0.5, 0.5], ["O", "4i", 0.2467, 0, 0.7535], ["O", "8j", 0.2472, 0.1687, 0.2479]], "relaxed_in": "r²SCAN", "starting_structure": "a calculated one from the Alexandria database"}, "ground_state": {"method": "r²SCAN", "program": "dft", "energy_above_hull_meV_per_atom": 15, "magnetic_order": "none"}, "notes_on_the_results": {"notes": ["The same calculation in plain r²SCAN gives 1022.62 eV. Part of that difference is the core's own, and alike in all of the element's crystals.", "The energies include +0.12 eV, by which a finer search of the k-points moves their zero in the ground state's own functional."]}, "run_times": {"this_property": ["HSE06 single point (12 atoms, 45 k-points): 7 s on 16 vCPUs (AMD EPYC).", "r²SCAN DFPT permittivity and Born charges with their ground state (12 atoms, 84 k-points, further k-points of its own for the field's response): 10 s on 16 vCPUs (AMD EPYC).", "pydefect, image-charge correction: 2 s on 4 vCPUs (Intel Xeon).", "HSE06 ΔSCF core-level binding energy from a ground state and a spin-polarised core-hole run (60 atoms, 9 k-points): 9.4 min on 16 vCPUs (Intel Xeon).", "r²SCAN single point (12 atoms, 45 k-points): 7 s on 4 vCPUs (Intel Xeon).", "r²SCAN ΔSCF core-level binding energy from a ground state and a spin-polarised core-hole run (60 atoms, 9 k-points): 26 s on 16 vCPUs (AMD EPYC).", "Together these used 2.7 vCPU-hours."]}}